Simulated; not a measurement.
{"formula": "Ag8Te3Se", "space_group": "P1", "property": "effective masses", "method": {"name": "r²SCAN without spin–orbit coupling or phonons, as the bare bands' conductivity masses, averaged over each edge's carriers at 300 K", "program": "The DFT code and BoltzTraP2 26.3.1", "known_error": "In our tests against HSE06 with spin–orbit coupling, r²SCAN's mean masses were 8% off for the electrons of 12 semiconductors and 13% off for the holes of nine, which were mostly too light."}, "notes": ["A carrier's mass is the harmonic mean over directions.", "The distance to the next band is the least at one k-point, among the states within 0.1 eV of the edge.", "Spin–orbit coupling on its heavy atoms can change the masses markedly.", "Coordinates of k are in the reciprocal axes of the conventional cell.", "The remaining notes are on the crystal's structure and ground state.", "r²SCAN puts Cu's and Ag's filled d levels too high, so such a compound's gap is typically 0.6 to 1.1 eV too narrow, and can close."], "structure": {"cell": {"a": 4.668, "b": 7.346, "c": 8.222, "alpha": 84.68, "beta": 90.33, "gamma": 89.51}, "sites": [["Ag", "1a", 0, 0, 0], ["Ag", "1a", 0.014, 0.858, 0.3574], ["Ag", "1a", 0.2311, 0.6224, 0.8378], ["Ag", "1a", 0.3765, 0.5301, 0.3892], ["Ag", "1a", 0.5019, 0.8131, 0.1214], ["Ag", "1a", 0.5261, 0.9679, 0.7669], ["Ag", "1a", 0.7358, 0.2112, 0.2917], ["Ag", "1a", 0.9015, 0.2934, 0.7383], ["Te", "1a", 0.2197, 0.1632, 0.4891], ["Te", "1a", 0.4819, 0.2323, 0.9867], ["Te", "1a", 0.7181, 0.6602, 0.6319], ["Se", "1a", 0.9982, 0.6198, 0.1363]], "relaxed_in": "r²SCAN", "starting_structure": "a calculated one from the Alexandria database"}, "values": {"electron_mass_mₑ": 0.23, "electron_masses_by_direction_mₑ": {"at 18° from c": 0.13, "at 27° from a": 0.31, "at 19° from [1−10]": 0.49}, "electron_density_of_states_mass_mₑ": 0.29, "effective_density_of_conduction_states_at_300_K_per_cm3": 3.9e+18, "conduction_bottom_at": "Γ", "distance_to_the_next_conduction_band_eV": 0.93, "hole_mass_mₑ": 0.72, "hole_masses_by_direction_mₑ": {"at 17° from the normal to the ac plane": 0.46, "at 19° from the normal to the bc plane": 0.7, "at 12° from c": 1.7}, "hole_density_of_states_mass_mₑ": 2.0, "effective_density_of_valence_states_at_300_K_per_cm3": 6.9e+19, "valence_top_at": "near k = (−0.04, 0.12, 0.36)", "distance_to_the_next_valence_band_eV": 0.14}, "ground_state": {"method": "r²SCAN", "program": "dft", "energy_above_hull_meV_per_atom": 25, "magnetic_order": "none"}, "run_times": {"this_property": ["r²SCAN single point with band energies, 5 runs (12 atoms, 90 k-points): from 25 s (bands at 100 k-points) to 66 s (bands at 320 k-points) on 16 vCPUs (AMD EPYC), summing to 4.1 min.", "r²SCAN single point with band energies (12 atoms, 90 k-points, bands at 1 k-point): 35 s on 4 vCPUs (AMD EPYC).", "BoltzTraP2, band interpolation and Boltzmann transport (12 atoms, 4 bands, 614 irreducible k-points): 7 s on 4 vCPUs (AMD EPYC).", "Together these used 69 vCPU-minutes."]}}